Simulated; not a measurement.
{"formula": "Hf2Zr3TaN6", "space_group": "C2/m", "property": "orbital make-up of the electronic states", "method": {"name": "r²SCAN, with Löwdin's projections of the states", "program": "our DFT code", "known_error": "In our tests on 61 crystals, our DFT code and VASP agreed within 0.05 eV on a centre and 1 point on a share nine times in ten, but another choice of orbitals often changes a share by 10 to 60% of itself, and typically moves a centre by 0.1 eV, or by 0.3 for an early metal's d and 0.7 for a metal's p."}, "notes": ["Our DFT code projects the states on free atoms' orbitals, made orthogonal by Löwdin's method, and our own script averages over energy, so counts and shares are approximate.", "A shell's centre is the mean energy of the middle 80% of its filled states, over all its element's atoms, and its marks are the means around their 10% and 90% points. Its count includes its share of the bonds, so a formally empty shell has one too.", "What a shell has below the lowest energy that is counted, as in the 2s bands of N, O and F, is left out, so its count can be short.", "Energies are from the Fermi level, and states are counted down to −12 eV. A shell may have gaps between its marks, so its centre is a mean and needn't be a level. Weight in a distant band can pull a mark far out, and the centre too.", "Densities of states are of both spins, and are converged to about 5%, except beside narrow peaks and in dips. Those at the Fermi level are averaged over about 0.1 eV, so beside a steep edge they take in its tail.", "The rest of the states lies in shells that aren't named, such as most elements' outer s, or in no orbital, as between the atoms. Most metals' empty p shells aren't projected on, so their neighbours' counts and shares take in part of that weight.", "These states are calculated without spin–orbit coupling, which would split Hf 5d and Ta 5d."], "structure": {"cell": {"a": 5.545, "b": 9.614, "c": 5.554, "beta": 109.39}, "sites": [["Hf", "4g", 0, 0.1659, 0], ["Zr", "2c", 0, 0, 0.5], ["Zr", "4h", 0, 0.3356, 0.5], ["Ta", "2b", 0, 0.5, 0], ["N", "4i", 0.2458, 0, 0.2396], ["N", "8j", 0.2464, 0.3326, 0.2391]], "relaxed_in": "r²SCAN", "starting_structure": "a calculated one from the Alexandria database"}, "values": {"filled_shells": {"Hf 5d": {"electrons_per_atom": 2.3, "centre_eV": -5.04, "lower_mark_eV": -7.5, "upper_mark_eV": -0.8}, "Zr 4d": {"electrons_per_atom": 2.5, "centre_eV": -4.29, "lower_mark_eV": -7.2, "upper_mark_eV": -0.5}, "Ta 5d": {"electrons_per_atom": 3.3, "centre_eV": -4.26, "lower_mark_eV": -7.3, "upper_mark_eV": -0.5}, "N 2p": {"electrons_per_atom": 4.1, "centre_eV": -5.81, "lower_mark_eV": -7.5, "upper_mark_eV": -3.8}}, "states_at_the_fermi_level_per_eV_per_atom": 0.36, "mean_states_per_eV_per_atom_in_ranges_from_the_fermi_level": {"−1.5 to 0 eV": 0.26, "−0.3 to 0 eV": 0.32, "0 to 0.3 eV": 0.35, "0 to 1.5 eV": 0.37}, "shares_at_the_fermi_level_percent": {"Zr 4d": 42, "Ta 5d": 18, "Hf 5d": 18, "N 2p": 17, "the rest": 4}, "states_at_the_fermi_level_per_eV_per_atom_of_its_element": {"Hf 5d": 0.38, "Zr 4d": 0.6, "Ta 5d": 0.78, "N 2p": 0.12}}, "ground_state": {"method": "r²SCAN", "program": "our DFT code", "energy_above_hull_meV_per_atom": 92, "magnetic_order": "none"}, "notes_on_the_results": {"notes": ["Within 1.5 eV of the Fermi level the density of states, per eV and atom and averaged over about 0.1 eV, is highest (0.42) at +1.10 eV. Within 1.5 eV of the Fermi level it is lowest (0.19) at the lower end of that range."]}, "run_times": {"this_property": ["Our DFT code, r²SCAN single point with density of states (12 atoms, 448 k-points, 2,548-point k-mesh for the density of states): 71 s on 16 vCPUs (Intel Xeon)."]}}